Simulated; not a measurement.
{"formula": "Gd2YMg3RhIr2", "space_group": "Amm2", "property": "plasma frequency and Fermi velocity", "method": {"name": "r²SCAN", "program": "The DFT code and BoltzTraP2 26.3.1", "known_error": "In our tests on 28 metals, its plasma frequencies missed the measured ones by 13% in the median and were mostly too high, most of all in the magnets Fe and FeSn, at 1.7 and 2.6 times the measured."}, "notes": ["BoltzTraP2 interpolated the bands from 687 irreducible k-points. The sums over the Fermi surface are at 300 K, without spin–orbit coupling. The plasma frequency is Drude's, unscreened. All electrons are taken to have one mean free path λ, which isn't calculated. Correlations that make electrons heavier are left out.", "These are the figures of the magnetic order that is given, and can change much with that order.", "The remaining notes are on the crystal's structure and ground state.", "r²SCAN can choose the wrong magnetic order in a metal."], "values": {"plasma_frequency_eV": 2.7, "rms_fermi_velocity_1e5_m_per_s": 3.74, "resistivity_times_mean_free_path_1e-16_ohm_m2": 28.3, "lowest_plasma_frequency_eV": 2.39, "highest_plasma_frequency_eV": 3.13, "resistivity_times_mean_free_path_along_best_axis_1e-16_ohm_m2": 21.8, "resistivity_times_mean_free_path_along_worst_axis_1e-16_ohm_m2": 35.6}, "structure": {"cell": {"a": 4.058, "b": 12.606, "c": 7.262}, "sites": [["Gd", "4d", 0, 0.2069, 0], ["Y", "2a", 0, 0, 0.3809], ["Mg", "2b", 0.5, 0, 0.0371], ["Mg", "4e", 0.5, 0.121, 0.6712], ["Rh", "2a", 0, 0, 0.7929], ["Ir", "4e", 0.5, 0.1663, 0.2928]], "relaxed_in": "r²SCAN", "starting_structure": "a calculated one from the Open Quantum Materials Database"}, "ground_state": {"method": "r²SCAN", "program": "dft", "energy_above_hull_meV_per_atom": 0, "magnetic_order": "antiferromagnetic"}, "notes_on_the_results": {"notes": ["The plasma frequency is 3.13 eV along a, 2.53 along c and 2.39 along b, with a root mean square of 2.70. On their own k-mesh, these sums have 0.41 states per eV and atom at the Fermi level.", "The resistivity times λ is 21.8 × 10⁻¹⁶ Ω m² along a, 31.2 along c and 35.6 along b, with a harmonic mean of 28.3."]}, "run_times": {"this_property": ["r²SCAN single point with band energies, 8 runs (18 atoms, 240 k-points, spin-polarised): from 1.7 min (bands at 276 k-points) to 6.8 min (bands at 344 k-points) on 16 vCPUs, summing to 29 min.", "BoltzTraP2, band interpolation and Boltzmann transport, 4 runs (18 atoms): from 5 s (12 bands, 51 irreducible k-points) to 8 s (14 bands, 687 irreducible k-points) on 4 vCPUs (Intel Xeon), summing to 23 s.", "Together these used 7.7 vCPU-hours."]}}